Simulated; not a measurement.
{"formula": "RbPdNp2S4", "space_group": "Cmcm", "property": "plasma frequency and Fermi velocity", "method": {"name": "r²SCAN", "program": "The DFT code and BoltzTraP2 26.3.1", "known_error": "In our tests on 28 metals, its plasma frequencies missed the measured ones by 13% in the median and were mostly too high, most of all in the magnets Fe and FeSn, at 1.7 and 2.6 times the measured."}, "notes": ["BoltzTraP2 interpolated the bands from 258 irreducible k-points. The sums over the Fermi surface are at 300 K, without spin–orbit coupling. The plasma frequency is Drude's, unscreened. All electrons are taken to have one mean free path λ, which isn't calculated. Correlations that make electrons heavier are left out.", "In reality an actinide's 5f bands are much changed by spin–orbit coupling and by correlation, which are left out, so these figures are only a rough guide wherever those bands reach the Fermi level.", "These are the figures of the magnetic order that is given, and can change much with that order.", "The remaining notes are on the crystal's structure and ground state.", "A partly filled 5f shell has several states in r²SCAN, and a calculation can end in one that is up to 0.1 eV per atom above the lowest, with another gap and another ranking of the magnetic orders. In our tests, r²SCAN's volumes for metals with moments on uranium, plutonium or americium ran from 6% too small to 15% too large.", "The ground state's moments on neptunium are the spins alone, without the orbital moments that spin–orbit coupling brings. The real moments on neptunium, and their order, may be quite different, and in many such metals they vanish.", "DFT can miss strong correlation in the 5f bands of neptunium, so the real states at the Fermi level may be quite different.", "r²SCAN can give a metal moments that are too large, or that the real one lacks, and can choose the wrong order."], "caution": "Some of these results are doubtful; see the notes after them.", "values": {"plasma_frequency_eV": 0.74, "rms_fermi_velocity_1e5_m_per_s": 1.59, "resistivity_times_mean_free_path_1e-16_ohm_m2": 159, "lowest_plasma_frequency_eV": 0.21, "highest_plasma_frequency_eV": 0.93, "resistivity_times_mean_free_path_along_best_axis_1e-16_ohm_m2": 111, "resistivity_times_mean_free_path_along_worst_axis_1e-16_ohm_m2": null, "spin_polarisation_of_current_percent": 73}, "structure": {"cell": {"a": 4.11, "b": 13.84, "c": 13.898}, "sites": [["Rb", "4c", 0, 0.109, 0.25], ["Pd", "4c", 0, 0.8371, 0.25], ["Np", "8f", 0, 0.3657, 0.0653], ["S", "4a", 0, 0, 0], ["S", "4c", 0, 0.4294, 0.25], ["S", "8f", 0, 0.2621, 0.604]], "relaxed_in": "r²SCAN", "starting_structure": "a calculated one from the Alexandria database"}, "ground_state": {"method": "r²SCAN", "program": "dft", "energy_above_hull_meV_per_atom": 7, "magnetic_order": "ferromagnetic", "kind_of_order_is_decided_in_this_method": false}, "notes_on_the_results": {"notes": ["The plasma frequency is 0.93 eV along c, 0.85 along a and 0.21 along b, with a root mean square of 0.74.", "The resistivity times λ is 111 × 10⁻¹⁶ Ω m² along c, 112 along a and 1100 along b, with a harmonic mean of 159. A product of over 999 isn't given as a value, since it is only rough, and the k-mesh's noise can make it far too low.", "The mean plasma frequency is 0.69 eV for the majority spin and 0.27 eV for the minority spin, which add in squares. In these sums the two spins have 0.17 and 0.03 states per eV and atom, with root-mean-square velocities of 1.62 and 1.40 × 10⁵ m/s. With one relaxation time, the current's spin polarisation is 73%, in favour of the majority spin.", "In this method it has few carriers, whose number rests on a slight overlap of the bands, so these figures are only rough.", "The remaining notes are on the crystal's structure and ground state.", "The magnetic order is undecided, since the states that were compared may fill their orbitals differently."]}, "run_times": {"this_property": ["r²SCAN single point with band energies, 5 runs (16 atoms, 240 k-points, spin-polarised): from 9.2 min (bands at 114 k-points) to 16 min (bands at 320 k-points) on 16 vCPUs (Intel Xeon), summing to 66 min.", "BoltzTraP2, band interpolation and Boltzmann transport, 3 runs (16 atoms): from 2 s (12 bands, 50 irreducible k-points) to 3 s (13 bands, 258 irreducible k-points) on 4 vCPUs (AMD EPYC), summing to 8 s.", "Together these used 18 vCPU-hours."]}}